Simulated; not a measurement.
{"formula": "NaNiInCl6", "space_group": "P-31c", "property": "band gap", "method": {"name": "HSE06, without phonons or spin–orbit coupling", "program": "dft", "known_error": "In our tests on 44 magnetic insulators of 3d metals, HSE06 missed the measured gap, mostly an edge of absorption, by 0.7 eV on average, and was usually too wide."}, "notes": ["The least direct gap is taken within one spin.", "HSE06's band edges were sought on its k-mesh, at points where the ground state's bands lie at or near their edges, and where its own levels pointed to a narrower gap. So a place that symmetry doesn't fix is usually taken from those bands, and is only rough.", "Excitations within a partly filled d shell can absorb light far below this gap.", "HSE06 with spin–orbit coupling isn't set up here for magnets.", "Spin–orbit coupling, which is left out, may change this gap.", "Coordinates of k are in the reciprocal axes of the conventional cell.", "The remaining notes are on the crystal's structure and ground state.", "r²SCAN+U can choose the wrong magnetic order, or give one to a crystal that really has none."], "caution": "The crystal's structure or ground state is in some doubt; see the notes after the results.", "values": {"band_gap_eV": 4.66, "gap_type": "between opposite spins", "valence_top_at": "near k = (0.13, −0.07, 0.33)", "conduction_bottom_at": "near k = (0.2, 0.2, 0.5)", "least_direct_gap_eV": 4.87, "least_direct_gap_at": "M", "band_gap_with_spin_orbit_eV": null, "sizes_of_the_largest_moments_within_atomic_spheres_μB": {"Ni": 1.7}}, "structure": {"cell": {"a": 6.356, "c": 12.302}, "sites": [["Na", "2b", 0, 0, 0], ["Ni", "2c", "1/3", "2/3", 0.25], ["In", "2d", "2/3", "1/3", 0.25], ["Cl", "12i", 0.0128, 0.3655, 0.1362]], "relaxed_in": "r²SCAN+U (U = 2.4 eV on Ni)", "starting_structure": "a calculated one from the Alexandria database"}, "ground_state": {"method": "r²SCAN+U", "program": "dft", "energy_above_hull_meV_per_atom": 3, "band_gap_eV": 3.6, "magnetic_order": "ferromagnetic", "kind_of_order_is_decided_in_this_method": false}, "notes_on_the_results": {"notes": ["The valence top is in the majority spin, and the conduction bottom in the other.", "At their nearest, the two edges' k-points lie 0.28 Å⁻¹ apart.", "The remaining notes are on the crystal's structure and ground state.", "The magnetic order is undecided, since the lowest states are too close to rank with confidence."]}, "run_times": {"this_property": ["HSE06 single point with band energies (18 atoms, 18 k-points, bands at 4 k-points, spin-polarised): 98 s on 16 vCPUs (Intel Xeon)."]}}